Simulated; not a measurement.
{"formula": "Ti4GeSiC2", "space_group": "P-6m2", "property": "relaxed structure and formation energy", "method": {"name": "r²SCAN", "program": "dft", "known_error": "On alloys and other crystals with few anions or none in our tests, it missed measured formation enthalpies by 0.05 eV per atom and volumes by 1.5% on average. Its competing phases and elements may have used any of our builds. Put on one zero, their energies agreed within 0.13 meV per atom in nine of ten, but about one magnetic run in fifty ended in another state."}, "notes": ["A learned potential took the relaxation's first steps, and DFT finished it. No distortion of lower symmetry was looked for, except any that an order of spins or orbitals brings, so the crystal may be unstable against one.", "The hull is built from a list of measured and predicted phases of these elements, in the same method. Most of those were relaxed by a learned potential and then loosely by DFT, which in a few left the potential's cell as it was.", "In our tests the cohesive energies of 22 transition metals missed by 0.4 eV per atom on average, and a compound carries its elements' errors in proportion.", "The states at the Fermi level are averaged over about 0.1 eV.", "A label such as Ti1 counts that element's sites, in the structure's order.", "Our list of phases has no other structure of this formula, so none was compared."], "structure": {"cell": {"a": 3.065, "c": 12.859}, "sites": [["Ti", "2g", 0, 0, 0.3432], ["Ti", "2h", "1/3", "2/3", 0.162], ["Ge", "1a", 0, 0, 0], ["Si", "1d", "1/3", "2/3", 0.5], ["C", "2i", "2/3", "1/3", 0.2515]], "relaxed_in": "r²SCAN", "before_relaxation": {"source": "a calculated one from the Open Quantum Materials Database", "space_group": "P-6m2", "cell": {"a": 3.067, "c": 12.932}, "sites": [["Ti", "2g", 0, 0, 0.3434], ["Ti", "2h", "1/3", "2/3", 0.1623], ["Ge", "1a", 0, 0, 0], ["Si", "1d", "1/3", "2/3", 0.5], ["C", "2i", "2/3", "1/3", 0.2519]]}}, "values": {"formation_energy_eV_per_atom": -0.874, "energy_above_hull_meV_per_atom": 38, "cohesive_energy_eV_per_atom": 6.19, "band_gap_eV": 0.0, "states_at_fermi_level_per_eV_per_atom": 0.37, "unenhanced_sommerfeld_coefficient_mJ_per_K2_per_mol_of_atoms": 0.88, "density_g_per_cm3": 5.02, "volume_Å3_per_atom": 13.08, "magnetic_order": "none", "dimensions_of_bonding": 3, "is_polar": false, "nearest_neighbours_Å": {"Ti–C": 2.11, "Ti–Si": 2.68, "Ti–Ge": 2.73}, "neighbours": {"Ti1": "3 C at 2.13 Å, 3 Si at 2.68 Å and 9 Ti (3 at 2.93 and 6 at 3.06 Å)", "Ti2": "3 C at 2.11 Å, 3 Ge at 2.73 Å and 9 Ti (3 at 2.93 and 6 at 3.06 Å)", "Ge": "6 Ti at 2.73 Å and 6 Ge at 3.06 Å [anticuboctahedron]", "Si": "6 Ti at 2.68 Å", "C": "6 Ti (3 at 2.11 and 3 at 2.13 Å) [CTi₆ octahedron]"}, "shortest_distances_of_other_pairs_Å": {"Si–Si": 3.06}, "lowest_mixture_of_other_formulas": [{"formula": "Ti3GeC2", "space_group": "P6_3/mmc", "share_of_atoms": 0.75, "formation_energy_eV_per_atom": -0.951, "structure_is_from": "the Materials Project"}, {"formula": "TiSi", "space_group": "Pnma", "share_of_atoms": 0.25, "formation_energy_eV_per_atom": -0.796, "structure_is_from": "the Materials Project"}], "energy_above_that_mixture_meV_per_atom": 38}, "notes_on_the_results": {"notes": ["Through its 3 C, each Ti shares edges with 3 Ti, and corners with 9 Ti (Ti–C–Ti 92 to 179°). That count leaves out Ge and Si.", "The formation energy is relative to ω-Ti (lower in r²SCAN than its usual form), diamond Ge, diamond Si and graphite.", "No lower state came from starting with parallel spins."]}, "run_times": {"relaxation_and_ground_state": ["The learned potential PET-MAD, first guess at the structure, which DFT may not use (8 atoms): 14 s on 4 vCPUs (AMD EPYC).", "r²SCAN single point, 5 runs (8 atoms): from 7 s (432 k-points, light settings) to 15 s (1,024 k-points) on 4 vCPUs (AMD EPYC), summing to 55 s.", "r²SCAN relaxation (8 atoms, 432 k-points, 5 steps): 15 s on 4 vCPUs (AMD EPYC).", "r²SCAN relaxation (8 atoms, 1,024 k-points, 4 steps): 8 s on 16 vCPUs (AMD EPYC).", "r²SCAN single point with band energies (8 atoms, 507 k-points, bands at 164 k-points): 19 s on 4 vCPUs (AMD EPYC).", "Together these used 9.0 vCPU-minutes."]}}